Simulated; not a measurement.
{"formula": "LaNi", "space_group": "Pnma", "property": "optical response and colour of a metal", "method": {"name": "r²SCAN", "program": "dft", "known_error": "In our tests on 21 metals, its reflectance near 633 nm missed the measured one by 4 percentage points in the median, but by 19 to 28 in copper, TiN and AuAl₂, and in an earlier test by 38 in VN."}, "notes": ["The spectrum is that of independent particles, without local fields or spin–orbit coupling. The free electrons' damping isn't calculated, but taken as 0.1 eV. The transitions between bands are smeared by 0.1 eV, and their lifetimes, which would smooth peaks and dips, are left out.", "A reflectance is a flat surface's at normal incidence, and the colour is that of its mirror reflection in daylight. They and ε are means over polarisations. The film is free-standing and has that mean ε, and the sunlight is AM1.5G. The sphere is far smaller than the wavelength, and a value for a range is a mean over photon energy.", "r²SCAN misplaces the f levels of La, so the transitions from or to them are unreliable.", "The lowest plasmon is taken as the first energy at which ε₁ rises through zero with an ε₂ under 2, or under 5 if that zero is sharp. The strongest peak of energy loss can lie far higher. Over 8 eV ε₁ often grazes zero, so the plasmon can be many eV wide, and another zero could have counted. Its energy hasn't been tested against measurement."], "values": {"unscreened_plasma_energy_of_free_electrons_eV": 3.13, "least_unscreened_plasma_energy_over_polarisations_eV": 2.6, "polarisation_of_plasmon_and_onset": "along b", "lowest_plasmon_eV": 10.1, "interband_onset_eV": null, "reflectance_percent": {"450 nm": 57, "550 nm": 57, "633 nm": 59, "650 nm": 59}, "permittivity_at_633_nm": {"ε1": -2.2, "ε2": 26}, "interband_ε2": {"0.5 eV": 70, "0.75 eV": 42, "1 eV": 32, "1.25 eV": 31, "1.5 eV": 31, "2 eV": 25, "3 eV": 13, "5 eV": 5.6}, "plasmonic_quality_−ε1/ε2_at_633_nm": 0.09, "colour_CIELAB": {"L*": 81, "a*": 1, "b*": 1, "C*": 1}, "sunlight_absorbed_by_an_opaque_piece_percent": 40, "daylight_through_a_10_nm_film_percent": 20, "width_of_hyperbolic_range_eV": 0.0, "absorption_of_a_small_sphere_in_water_um2_per_um3": {"400 to 700 nm": 14, "700 to 1350 nm": 4.5}, "mean_interband_ε2_from_800_to_2500_nm": 38}, "structure": {"cell": {"a": 7.409, "b": 4.485, "c": 5.426}, "sites": [["La", "4c", 0.1793, 0.25, 0.1135], ["Ni", "4c", 0.0379, 0.25, 0.6107]], "relaxed_in": "r²SCAN", "starting_structure": "a calculated one from the Alexandria database"}, "ground_state": {"method": "r²SCAN", "program": "dft", "energy_above_hull_meV_per_atom": 9, "magnetic_order": "none"}, "notes_on_the_results": {"notes": ["The free electrons' plasma energy is 3.13 eV (2.9 along a, 3.8 along b and 2.6 along c). The plasmon is given for light polarised along b, where the crystal conducts best. That polarisation's ε₁ first rises through zero at 2.33 eV, but with an ε₂ of 17 that is too damped to count as a plasmon. The lowest zero that is sharp, or has little loss, is the plasmon at 10.10 eV.", "For light polarised along b, the ε₂ of the transitions between bands is already over 1 at 0.3 eV, the lowest energy that is looked at, so no onset is given. A clear window, in which it stays under 1 just above the plasmon, is looked for only where the plasmon lies under 5 eV.", "At 633 nm, depending on the polarisation, it reflects 62% along a, 54% along b and 62% along c, a contrast of 8 points.", "The absorption of a small sphere of it in water has no strong, clear peak between 0.5 and 5 eV, but rises to 93 μm² per μm³ by 5 eV. The sphere's plasmon needs ε₁ near −3.5 and a small ε₂.", "From 0.81 eV to 1.94 eV, ε₁ is negative for one polarisation and positive for another, and that is the widest of several such stretches. But to count as hyperbolic it has to be larger in size than ε₂ in both, and no such range is 0.05 eV wide. Within that stretch it comes nearest at 0.92 eV, where ε is 9.1 + 31i along a, −9.2 + 30i along b and 0.81 + 37i along c.", "The remaining notes are on the crystal's structure and ground state.", "The crystal lies 9 meV per atom above another structure of this formula, one from the Materials Project in space group Cmcm."]}, "run_times": {"this_property": ["r²SCAN single point with independent-particle optics (8 atoms, 336 k-points, 168-point k-mesh for the optics, 180 bands, k·p interpolation between the k-points): 1.8 min on 4 vCPUs (AMD EPYC)."]}}